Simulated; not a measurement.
{"formula": "ScInTe3", "space_group": "Cmc2_1", "property": "self-trapping of a carrier as a small polaron", "of": {"carrier": "hole"}, "method": {"name": "r²SCAN+rVV10 supercell at one k-point, searched from several distortions in PBEsol, with the carrier's self-interaction avoided by taking its energy from an orbital of the distorted, neutral cell and its forces from a run with a twentieth of it", "program": "VASP 6.6.1, with our DFT code for the permittivities", "known_error": "In 34 cases in oxides and halides, of which only three were free holes, it agreed with measurement on whether a carrier traps itself."}, "notes": ["A starting distortion around a single atom was calculated for Te, and for no other element.", "Only a few of the crystal's bonds and sites were distorted, so a trap elsewhere isn't ruled out.", "The values leave out spin–orbit coupling.", "The remaining notes are on the crystal's structure and ground state.", "Without spin–orbit coupling, a narrow gap in r²SCAN+rVV10 of a compound of Sb, Te, Hg or Tl can be too wide as well as too narrow.", "With spin–orbit coupling a gap in r²SCAN+rVV10 is usually too narrow, so it needn't be nearer the real one than the gap without."], "structure": {"cell": {"a": 4.281, "b": 21.829, "c": 7.065}, "sites": [["Sc", "4a", 0, 0.1675, 0], ["In", "4a", 0, 0.3809, 0.0804], ["Te", "4a", 0, 0.0582, 0.7542], ["Te", "4a", 0, 0.2683, 0.2816], ["Te", "4a", 0, 0.3964, 0.695]], "relaxed_in": "r²SCAN+rVV10", "starting_structure": "a calculated one from the Alexandria database"}, "values": {"trapping_energy_eV": 0.0}, "ground_state": {"method": "r²SCAN+rVV10", "program": "our DFT code", "energy_above_hull_meV_per_atom": 18, "magnetic_order": "none"}, "notes_on_the_results": {"notes": ["The supercell has 50 atoms, and its images lie 11.1 Å apart. In that cell, at one mean-value k-point, away from Γ, VASP relaxed five starting distortions with PBEsol, in which none bound the hole, and then the likeliest of them with r²SCAN+rVV10. In r²SCAN+rVV10, at that k-point, the undistorted cell's highest filled orbital is 86% on Te and 11% on Sc, counting only what lies within spheres about the atoms.", "No self-trapped hole was found. From the likeliest starting structure it spread too far to count as localised in both functionals, even when the forces that it exerts on the atoms were artificially increased. So the trapping energy is given as 0. A large polaron, wider than the cell, isn't ruled out."]}, "run_times": {"this_property": ["Our DFT code, r²SCAN single point, 2 runs (10 atoms): 9 s (36 k-points) and 17 s (120 k-points) on 4 vCPUs (AMD EPYC 9R45).", "Our DFT code, r²SCAN single point with band energies (10 atoms, 60 k-points, bands at 103 k-points): 14 s on 16 vCPUs (AMD EPYC).", "Our DFT code, r²SCAN single point with band energies (10 atoms, 60 k-points, bands at 16 k-points): 17 s on 4 vCPUs (AMD EPYC 9R45).", "Our DFT code, r²SCAN DFPT Γ-point phonons, permittivity and Born charges with their ground state (10 atoms, 60 k-points, 240-point k-mesh for the density and further k-points of its own for the field's response): 16 min on 4 vCPUs (Intel Xeon Platinum 8488C).", "pydefect, finite-size charge corrections: 2 s on 4 vCPUs (AMD EPYC)."]}}